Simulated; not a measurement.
{"step": "RhCl(CO)2* + Si* → Rh(CO)2* + SiCl*", "face": "Rh(211)", "about": "Part of a network of reactions for the thermal atomic layer deposition of Rh on itself. The slab was cut from the crystal at rev-vdW-DF2's lattice (a = 3.811 Å), and is 8.4 Å thick, with its lowest 50% of atoms held. It has (111) terraces three atoms wide, between (100) steps. In rev-vdW-DF2's tests of this slab with Cl, CO and an adatom, a finer k-mesh than the energies' moved an energy of adsorption by up to 0.02 eV (1.3%), a wider cell (where the site was the same) by 0.006 eV (0.4%), and more held layers by 0.03 eV (1.7%), where the percentages are of those energies' mean size. The clean slab has no moment in rev-vdW-DF2, but r²SCAN+rVV10 has a magnetic state that is 2 meV an atom lower, which isn't used.", "method": "Plane-wave PAW DFT in our DFT code. rev-vdW-DF2 made the structures and vibrations, from starts that learned potentials proposed, and r²SCAN+rVV10, optB88-vdW and RPBE are single points on those structures. optB88-vdW is close kin to rev-vdW-DF2, so their agreement shows little, and RPBE has no dispersion, so it binds large fragments too weakly. A star marks what is adsorbed. Each fragment is alone in its cell on a clean face, where a film that grows is crowded and rough. Energies are electronic, with no zero-point energy unless they say so. The slab is Rh72, with its lowest 36 atoms held, in a cell of 1.07 nm² by 25 Å, with a dipole correction. Its k-mesh is 2×2 shifted for structures and 3×3 for energies, which are extrapolated from a Gaussian smearing of 0.2 eV. Each energy had a search for lower electronic states. rev-vdW-DF2's also tested for a magnet, and the other methods have spin only where it found one. Wavenumbers are with the slab held still, so by the reduced mass the stretch of a bond to one of its atoms is too low, by up to about half where that atom is much the lighter. Reactants and products are each at their lowest found, and apart, from runs that aren't among those timed here. For a metal complex that any cycle doses, a whole silane, H2, O2, O3 and N2O, that is only among the forms in which it lands from the gas. Atoms count as bonded within 1.22 times the sum of their covalent radii plus 0.1 Å, and hollows of different stacking aren't told apart.", "search": "The learned potential PET-MAD began 18 scans and 40 guesses with the bonds half made, and refined the lowest, which it also tried at 24 other places. Another learned potential climbed from 32 copies of the lowest tops. DFT tried 1 of the lowest paths, and a lower one may exist. Moves between sites and conformers are taken to be faster than the step. One calculator jumped between all these structures, which is the likely cause of any warning on its trajectory's energy.", "known_errors": ["Against 15 barriers of small molecules on Ru, Rh, Ir and NiAl, derived from measurements (three are those of functionals that match molecular beams, one of them RPBE), the mean absolute error was 0.41 eV (46% of the mean size) in rev-vdW-DF2, 0.50 (55%) in r²SCAN+rVV10, 0.35 (39%) in optB88-vdW and 0.16 (18%) in RPBE. On average rev-vdW-DF2 put the 7 from the gas 0.56 eV (77%) too low, the 5 splittings on the surface 0.29 eV (31%) too low and the 3 recombinations 0.28 eV (22%) too high. In rev-vdW-DF2, 29 differences between them of over 0.2 eV (0.87 on average) were 58% off, and 86% had the right sign. So rev-vdW-DF2 missed our pass mark (0.2 eV and 25%, with differences under 50% off and 85% right in sign). RPBE met it. Trends between faces are barely tested. No measured case had a halogen, a precursor or a large ligand, or was on Mo or a silicide.", "In all 26 whole reactions that were checked against tabulated enthalpies (of metal halides, carbonyls and RuO₄), all four methods put the way from the gaseous precursor to the film too far uphill, by a mean 1.6 to 1.9 eV a molecule (47% to 57% of the mean size). Their spread doesn't show this error, and how it's shared among the steps is unknown.", "A random 162 steps were searched again on PET-MAD alone, about three times as hard and from another seed. In rev-vdW-DF2 its top was over 0.1 eV lower (about 14% of a typical barrier) in 24, and that much higher in 11. Only 10 of the lower ones were converged saddles that lead to the products, and those were at most 0.5 eV lower.", "As a test of the program alone, VASP made r²SCAN+rVV10 single points on the same structures for 1099 steps of smaller fragments without spin. Its barriers differed from our DFT code's by a mean 0.004 eV (0.6% of their mean size), and by at most 0.03."], "outcome": "The top is a saddle that was converged on DFT's forces, with a negative curvature along its mode. DFT relaxations from its two sides gave the structures before and after it. Those could stop at 0.05 eV/Å, so either may be a shelf and no true minimum.", "top_above_the_reactants_eV": {"r²SCAN+rVV10": 1.75, "optB88-vdW": 1.45, "RPBE": 1.43}, "reaction_energy_eV": {"rev-vdW-DF2": -0.12, "r²SCAN+rVV10": -0.14, "optB88-vdW": -0.13, "RPBE": -0.43, "range": "0.31 eV, 151% of their mean size (0.02 eV without RPBE)", "signs": "agree"}, "rates": {"about": "By transition-state theory, at kT/h over the highest in free energy of the top and the two sides, with no tunnelling, diffusion or count of equivalent paths. Where two fragments meet, a constant is per site, and is to be multiplied by both coverages. The adsorbate's atoms vibrate harmonically on a rigid slab, with imaginary modes and those under 50 cm⁻¹ raised to that, which understates the entropy of what is loosely bound.", "°C": [200, 300, 400], "forward": {"rev-vdW-DF2_zero_point_change_to_the_top_eV": 0.0, "rev-vdW-DF2_prefactor_over_the_top_at_300_°C_per_s": "2.7e+12", "log10_rate_constant_per_s": {"rev-vdW-DF2": [-4.0, -1.1, 0.9], "r²SCAN+rVV10": [-6.2, -2.9, -0.7], "optB88-vdW": [-3.0, -0.3, 1.6], "RPBE": [-2.7, -0.1, 1.8], "range": [3.5, 2.8, 2.5], "range_without_RPBE": [3.2, 2.6, 2.3]}}, "backward": {"rev-vdW-DF2_zero_point_change_to_the_top_eV": -0.01, "rev-vdW-DF2_prefactor_over_the_top_at_300_°C_per_s": "4.2e+12", "log10_rate_constant_per_s": {"rev-vdW-DF2": [-5.1, -2.0, 0.2], "r²SCAN+rVV10": [-7.5, -3.9, -1.5], "optB88-vdW": [-4.1, -1.2, 0.9], "RPBE": [-7.0, -3.6, -1.1], "range": [3.4, 2.7, 2.4], "range_without_RPBE": [3.4, 2.7, 2.4]}}}, "in_rev-vdW-DF2": {"apart": {"RhCl(CO)2*": "Rh to 5 Rh; C to 1 Rh (×2); Cl to 3 Rh", "Si*": "Si to 5 Rh", "Rh(CO)2*": "Rh to 5 Rh; C to 2 Rh; C to 1 Rh", "SiCl*": "Si to 5 Rh"}, "along_the_path": {"before": {"eV_against_the_top_on_the_structures_mesh": -0.37, "parting_Rh1–Cl6_Å": 2.45, "forming_Cl6–Si7_Å": 3.55, "bonded": "Rh to 5 Rh; C to 1 Rh (×2); Cl to 1 Rh; Si to 3 Rh"}, "top": {"eV_against_the_top_on_the_structures_mesh": 0.0, "parting_Rh1–Cl6_Å": 3.01, "forming_Cl6–Si7_Å": 2.43, "bonded": "Rh to 5 Rh; C to 1 Rh (×2); Cl to 1 Rh; Si to 3 Rh"}, "after": {"eV_against_the_top_on_the_structures_mesh": -0.06, "parting_Rh1–Cl6_Å": 3.64, "forming_Cl6–Si7_Å": 2.22, "bonded": "Rh to 5 Rh; C to 1 Rh (×2); Cl to 1 Rh; Si to 3 Rh"}}, "at_the_top": {"bonds_to_the_slab_Å": {"Rh1–Rh(s)": [2.63, 2.65, 2.69, 2.69, 2.71], "C2–Rh(s)": [2.0], "C4–Rh(s)": [2.02], "Cl6–Rh(s)": [2.42], "Si7–Rh(s)": [2.3, 2.31, 2.46]}, "own_bonds_Å": {"Rh1–C2": 2.01, "C2–O3": 1.18, "Rh1–C4": 1.99, "C4–O5": 1.18, "Cl6–Si7": 2.43}, "bader_charge_e": 0.2, "bader_charges_e": {"Rh1": 0.25, "C2": 0.84, "O3": -1.07, "C4": 0.82, "O5": -1.08, "Cl6": -0.49, "Si7": 0.94}, "work_function_eV": {"clean": 5.15, "with_it": 5.58}, "d_band_centre_of_the_bonded_atoms_when_clean_eV": -1.78, "largest_move_of_a_slab_atom_Å": 0.26, "wavenumbers_cm-1": "75i 33 55 73 86 113 143 155 196 202 239 254 293 307 343 370 379 387 414 1797 1820", "structure_Å": "Rh1 0.00 0.00 0.86; C2 0.91 -1.66 1.56; O3 1.71 -1.84 2.40; C4 1.11 1.54 1.47; O5 1.38 2.07 2.49; Cl6 -2.44 -0.65 2.51; Si7 -2.14 -2.80 1.42; Rh(s) -1.05 0.90 -1.44; Rh(s) 1.07 -0.82 -1.42; Rh(s) 1.41 1.74 -0.52; Rh(s) -0.19 -2.60 0.19; Rh(s) -2.48 -0.76 0.09; Rh(s) -2.84 -3.45 -0.68"}}, "run_times": ["a search for a fragment's poses with the learned potential PET-MAD (78 atoms): 1,270 s on 16 vCPUs (AMD EPYC).", "a search for a step's saddles with the learned potential PET-MAD (79 atoms): 1,988 s on 16 vCPUs (AMD EPYC).", "rev-vdW-DF2 search for a saddle and its ends in our DFT code, with the learned potential PET-MAD choosing the steps (79 atoms): 582 s on 16 vCPUs (AMD EPYC).", "rev-vdW-DF2 relaxation of a slab in our DFT code (72 atoms): 34 s on 16 vCPUs (AMD EPYC).", "rev-vdW-DF2 single point on a slab in our DFT code, with a search for lower electronic states, 3 runs (72 to 79 atoms): 25 to 739 s each on 16 vCPUs (AMD EPYC).", "r²SCAN+rVV10 single point on a slab in our DFT code, with a search for lower electronic states, 2 runs (72 to 79 atoms): 122 to 193 s each on 16 vCPUs (AMD EPYC).", "optB88-vdW single point on a slab in our DFT code, with a search for lower electronic states, 2 runs (72 to 79 atoms): 38 to 106 s each on 16 vCPUs (AMD EPYC, Intel Xeon).", "RPBE single point on a slab in our DFT code, with a search for lower electronic states, 2 runs (72 to 79 atoms): 29 to 47 s each on 16 vCPUs (AMD EPYC).", "searches for saddles and their ends with a learned potential, and not DFT (79 atoms): 48 s on one shared H100.", "rev-vdW-DF2 force constants of an adsorbate by finite differences in our DFT code, 2 runs (79 atoms): 452 to 1,269 s each on 16 vCPUs (AMD EPYC, Intel Xeon)."]}